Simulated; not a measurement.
{"formula": "Fr2PoBr2Cl4", "space_group": "I4/mmm", "property": "electric field gradients and quadrupole couplings", "method": {"name": "r²SCAN+rVV10", "program": "dft", "known_error": "In our tests on 74 crystals, 83 quadrupole couplings of various elements lay typically 10% from the measured ones, and within 25% four times in five, though small ones can be far off."}, "notes": ["The gradients are for atoms at rest. Vzz is the tensor's principal value of largest size. A coupling is the size of eQVzz/h, for the isotope's tabulated quadrupole moment Q (Stone, IAEA, INDC(NDS)-0833, 2021).", "Spin–orbit coupling is left out, which can move the gradients at and beside Po. In our tests it moved some heavy elements' by next to nothing, and Bi's in Bi₂Se₃ by over half.", "We haven't compared a gradient at Fr and Po with measurement, so the known error doesn't cover it.", "The remaining notes are on the crystal's structure and ground state.", "Nearly all the compounds of Fr and Po from which the hull is built are copies of like elements' compounds, so a missing competing phase is likelier than usual.", "Without spin–orbit coupling, the gap in r²SCAN+rVV10 of a compound of Pb, Bi or Po can be far wider than the real one, as it is in PbTe and Bi₂Te₃.", "With spin–orbit coupling a gap in r²SCAN+rVV10 is usually too narrow, so it needn't be nearer the real one than the gap without."], "structure": {"cell": {"a": 7.667, "c": 10.544}, "sites": [["Fr", "4d", 0, 0.5, 0.25], ["Po", "2a", 0, 0, 0], ["Br", "4e", 0, 0, 0.262], ["Cl", "8h", 0.2411, 0.2411, 0]], "relaxed_in": "r²SCAN+rVV10", "starting_structure": "a guess, made by putting other elements into another crystal's structure, with its cell estimated from like compounds, by learned potentials and a fit to DFT's volumes"}, "values": {"sites": {"Fr": {"Vzz_1e21_V_per_m2": 1.99, "asymmetry": 0.0}, "Po": {"Vzz_1e21_V_per_m2": -21.0, "asymmetry": 0.0}, "Br": {"Vzz_1e21_V_per_m2": 32.3, "asymmetry": 0.0, "isotope": "79Br", "quadrupole_coupling_size_MHz": 241, "highest_NQR_line_MHz": 121}, "Cl": {"Vzz_1e21_V_per_m2": 14.1, "asymmetry": 0.05, "Vzz_axis": "at right angles to c (towards a neighbouring Po)", "isotope": "35Cl", "quadrupole_coupling_size_MHz": 27.9, "highest_NQR_line_MHz": 13.9}}}, "ground_state": {"method": "r²SCAN+rVV10", "program": "dft", "energy_above_hull_meV_per_atom": 3, "magnetic_order": "none"}, "notes_on_the_results": {"notes": ["Among the atoms of Cl, Vzz lies along 2 different directions.", "By Löwdin's projections, Cl's p orbital along the axis of Vzz holds 1.65 electrons, and the two across it 1.94 each on average. These counts move charge from anions to cations, so they compare only between sites with like neighbours, and to about 0.03 electron. In our tests such counts followed large changes of a gradient, but not always those of about 10%."]}, "run_times": {"this_property": ["r²SCAN+rVV10 single point with electric field gradients (9 atoms, 5×5×5 k-mesh): 28 s on 4 vCPUs (Intel Xeon).", "r²SCAN+rVV10 single point (9 atoms, 5×5×5 k-mesh): 33 s on 4 vCPUs (Intel Xeon).", "Together these used 4.1 vCPU-minutes."]}}